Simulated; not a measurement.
{"material": "amorphous Hf₀.₉Y₀.₁O₁.₉₅ on GaN", "family": "amorphous insulators on GaN and silicon carbide", "design": {"channel": "GaN", "host": "Hf", "guest": "Y", "share": 0.1, "nitrogen": 0}, "what": "one periodic stack of amorphous Hf₀.₉Y₀.₁O₁.₉₅ and GaN(0001), with two interfaces", "formula": "Ga120Hf32Y4H18N120O79", "method": "Quenched from the melt with the learned potential PET-MAD, and partly relaxed in r²SCAN with the channel's inner planes held. The barriers use this stack's line-up, HSE06 edges for the channel, and dielectric-dependent PBE0 edges for the vibrating glass. The channel is two mirrored halves, whose backs are capped with hydrogen and face each other across a gap.", "check_against_measurements": {"summary": "Barriers for holes were compared with 18 photoemission values from three groups, mostly of simple oxides on GaN. A change of insulator within one group's values was 0.63 eV off, against 1.03 eV for predicting no change, but among the metal oxides alone it was hardly better than predicting no change. Barriers for electrons failed the same check (1.6 eV off, no better than no change), and oxynitrides, the interface's own dipole and the other properties are unchecked.", "properties": {"barrier for holes": {"bar": "missed, with an error in a change of 0.63 eV, where 0.5 was allowed and predicting no change gives 1.03", "least_change_taken_as_resolved": "0.65 eV"}}, "failed": {"barrier for electrons": "an error in a change of 1.63 eV, against a bar of 0.50 and 1.60 for predicting no change"}}, "caveats": ["The hybrid's gaps of these glasses can miss those of real films by about 2 eV either way. Silica's is 9.9 eV against a measured 8.9 (Afanas'ev and Stesmans, 2000), and MgO's barriers on GaN are 2.3 eV for holes and 0.1 for electrons, against a measured 1.2 and 2.8 (Supardan and colleagues, 2019)."], "caution": "Some of these results are doubtful; see the notes after them.", "against_photoemission": "This very pair wasn't compared. In the check's HfO₂ on GaN, the barrier for holes is 0.31 eV above the median of 2 series of measurements (whose values span 1.3 eV). This design may miss by another amount.", "quench_ps": 13.8, "barriers_ev": {"electrons": 1.722, "holes": 1.295}, "r2scan_gap_at_one_k_point_ev": 2.423, "largest_force_left_ev_angstrom": 0.059, "structure_from_learned_potential": {"lattice_angstrom": [[9.567, 5.524, 0.0], [-9.567, 5.524, 0.0], [0.0, 0.0, 44.509]], "sites_fractional": [["Ga", 0.9999, 0.4999, 0.6311], ["Ga", 0.1652, 0.8355, 0.631], ["Ga", 0.0007, 0.0048, 0.6285], ["Ga", 0.1664, 0.3392, 0.6297], ["Ga", 0.3354, 0.6704, 0.631], ["Ga", 0.3288, 0.1686, 0.6306], ["Ga", 0.5005, 0.4988, 0.6309], ["Ga", 0.6701, 0.8355, 0.6304], ["Ga", 0.4987, 1.0, 0.6293], ["Ga", 0.6646, 0.3338, 0.6298], ["Ga", 0.8329, 0.6637, 0.6306], ["Ga", 0.8299, 0.1635, 0.6293], ["N", 0.167, 0.6673, 0.6169], ["N", 0.3319, 0.0033, 0.6162], ["N", 0.1668, 0.1723, 0.6152], ["N", 0.3357, 0.5038, 0.6164], ["N", 0.502, 0.8339, 0.6159], ["N", 0.4975, 0.333, 0.6161], ["N", 0.6666, 0.6651, 0.6163], ["N", 0.8324, 0.9985, 0.6146], ["N", 0.6638, 0.168, 0.6155], ["N", 0.8338, 0.4985, 0.6159], ["N", 0.9985, 0.8339, 0.6163], ["N", 0.9971, 0.3333, 0.6161], ["Ga", 0.1668, 0.6667, 0.5726], ["Ga", 0.3331, 0.0006, 0.5723], ["Ga", 0.1671, 0.1677, 0.5717], ["Ga", 0.334, 0.5007, 0.5723], ["Ga", 0.5004, 0.8331, 0.5721], ["Ga", 0.4995, 0.3333, 0.5722], ["Ga", 0.6667, 0.6664, 0.5724], ["Ga", 0.8329, 0.9994, 0.5715], ["Ga", 0.6662, 0.167, 0.5719], ["Ga", 0.8336, 0.4998, 0.5721], ["Ga", 0.9998, 0.8331, 0.5723], ["Ga", 0.9995, 0.3334, 0.5721], ["N", 0.0, 0.5, 0.5576], ["N", 0.1667, 0.8333, 0.5576], ["N", 0.0, 0.0, 0.5576], ["N", 0.1667, 0.3333, 0.5576], ["N", 0.3333, 0.6667, 0.5576], ["N", 0.3333, 0.1667, 0.5576], ["N", 0.5, 0.5, 0.5576], ["N", 0.6667, 0.8333, 0.5576], ["N", 0.5, 0.0, 0.5576], ["N", 0.6667, 0.3333, 0.5576], ["N", 0.8333, 0.6667, 0.5576], ["N", 0.8333, 0.1667, 0.5576], ["Ga", 0.0, 0.5, 0.5137], ["Ga", 0.1667, 0.8333, 0.5137], ["Ga", 0.0, 0.0, 0.5137], ["Ga", 0.1667, 0.3333, 0.5137], ["Ga", 0.3333, 0.6667, 0.5137], ["Ga", 0.3333, 0.1667, 0.5137], ["Ga", 0.5, 0.5, 0.5137], ["Ga", 0.6667, 0.8333, 0.5137], ["Ga", 0.5, 0.0, 0.5137], ["Ga", 0.6667, 0.3333, 0.5137], ["Ga", 0.8333, 0.6667, 0.5137], ["Ga", 0.8333, 0.1667, 0.5137], ["N", 0.1667, 0.6667, 0.4993], ["N", 0.3333, 1.0, 0.4993], ["N", 0.1667, 0.1667, 0.4993], ["N", 0.3333, 0.5, 0.4993], ["N", 0.5, 0.8333, 0.4993], ["N", 0.5, 0.3333, 0.4993], ["N", 0.6667, 0.6667, 0.4993], ["N", 0.8333, 1.0, 0.4993], ["N", 0.6667, 0.1667, 0.4993], ["N", 0.8333, 0.5, 0.4993], ["N", 0.0, 0.8333, 0.4993], ["N", 1.0, 0.3333, 0.4993], ["Ga", 0.1667, 0.6667, 0.4553], ["Ga", 0.3333, 1.0, 0.4553], ["Ga", 0.1667, 0.1667, 0.4553], ["Ga", 0.3333, 0.5, 0.4553], ["Ga", 0.5, 0.8333, 0.4553], ["Ga", 0.5, 0.3333, 0.4553], ["Ga", 0.6667, 0.6667, 0.4553], ["Ga", 0.8333, 1.0, 0.4553], ["Ga", 0.6667, 0.1667, 0.4553], ["Ga", 0.8333, 0.5, 0.4553], ["Ga", 0.0, 0.8333, 0.4553], ["Ga", 1.0, 0.3333, 0.4553], ["N", 0.0, 0.5, 0.4409], ["N", 0.1667, 0.8333, 0.4409], ["N", 0.0, 0.0, 0.4409], ["N", 0.1667, 0.3333, 0.4409], ["N", 0.3333, 0.6667, 0.4409], ["N", 0.3333, 0.1667, 0.4409], ["N", 0.5, 0.5, 0.4409], ["N", 0.6667, 0.8333, 0.4409], ["N", 0.5, 0.0, 0.4409], ["N", 0.6667, 0.3333, 0.4409], ["N", 0.8333, 0.6667, 0.4409], ["N", 0.8333, 0.1667, 0.4409], ["Ga", 0.0, 0.5, 0.397], ["Ga", 0.1667, 0.8333, 0.397], ["Ga", 0.0, 0.0, 0.397], ["Ga", 0.1667, 0.3333, 0.397], ["Ga", 0.3333, 0.6667, 0.397], ["Ga", 0.3333, 0.1667, 0.397], ["Ga", 0.5, 0.5, 0.397], ["Ga", 0.6667, 0.8333, 0.397], ["Ga", 0.5, 0.0, 0.397], ["Ga", 0.6667, 0.3333, 0.397], ["Ga", 0.8333, 0.6667, 0.397], ["Ga", 0.8333, 0.1667, 0.397], ["N", 0.1667, 0.6667, 0.3826], ["N", 0.3333, 1.0, 0.3826], ["N", 0.1667, 0.1667, 0.3826], ["N", 0.3333, 0.5, 0.3826], ["N", 0.5, 0.8333, 0.3826], ["N", 0.5, 0.3333, 0.3826], ["N", 0.6667, 0.6667, 0.3826], ["N", 0.8333, 1.0, 0.3826], ["N", 0.6667, 0.1667, 0.3826], ["N", 0.8333, 0.5, 0.3826], ["N", 0.0, 0.8333, 0.3826], ["N", 1.0, 0.3333, 0.3826], ["H", 0.3333, 1.0, 0.3597], ["H", 0.1667, 0.1667, 0.3597], ["H", 0.3333, 0.5, 0.3597], ["H", 0.5, 0.8333, 0.3597], ["H", 0.6667, 0.6667, 0.3597], ["H", 0.6667, 0.1667, 0.3597], ["H", 0.8333, 0.5, 0.3597], ["H", 0.0, 0.8333, 0.3597], ["H", 1.0, 0.3333, 0.3597], ["Ga", 0.9999, 0.4997, 0.0], ["Ga", 0.1667, 0.8338, 0.0014], ["Ga", 0.999, 0.0025, 0.0005], ["Ga", 0.1629, 0.3315, 0.9997], ["Ga", 0.3351, 0.6704, 1.0], ["Ga", 0.3325, 0.1671, 0.9997], ["Ga", 0.5021, 0.5005, 0.0005], ["Ga", 0.6672, 0.8348, 0.0018], ["Ga", 0.5042, 0.0056, 0.998], ["Ga", 0.667, 0.3359, 0.0004], ["Ga", 0.8306, 0.6652, 0.0004], ["Ga", 0.8308, 0.1665, 0.0022], ["N", 0.1682, 0.6678, 0.0147], ["N", 0.3345, 0.001, 0.0134], ["N", 0.1654, 0.1666, 0.0148], ["N", 0.3331, 0.5003, 0.013], ["N", 0.4993, 0.8375, 0.0143], ["N", 0.5003, 0.3344, 0.0145], ["N", 0.6661, 0.6654, 0.0152], ["N", 0.8334, 0.0009, 0.0153], ["N", 0.6669, 0.1708, 0.0153], ["N", 0.8342, 0.5015, 0.0144], ["N", 0.9978, 0.8338, 0.0139], ["N", 0.9995, 0.3336, 0.0149], ["Ga", 0.167, 0.6666, 0.0584], ["Ga", 0.3343, 0.0005, 0.0578], ["Ga", 0.1666, 0.1667, 0.0583], ["Ga", 0.3333, 0.5, 0.0578], ["Ga", 0.4996, 0.8344, 0.0581], ["Ga", 0.5002, 0.3334, 0.0583], ["Ga", 0.6666, 0.6661, 0.0587], ["Ga", 0.8337, 0.0001, 0.0588], ["Ga", 0.6663, 0.167, 0.0586], ["Ga", 0.8336, 0.5, 0.0583], ["Ga", 0.9996, 0.8334, 0.0582], ["Ga", 0.0003, 0.3336, 0.0585], ["N", 0.0, 0.5, 0.0727], ["N", 0.1667, 0.8333, 0.0727], ["N", 0.0, 0.0, 0.0727], ["N", 0.1667, 0.3333, 0.0727], ["N", 0.3333, 0.6667, 0.0727], ["N", 0.3333, 0.1667, 0.0727], ["N", 0.5, 0.5, 0.0727], ["N", 0.6667, 0.8333, 0.0727], ["N", 0.5, 0.0, 0.0727], ["N", 0.6667, 0.3333, 0.0727], ["N", 0.8333, 0.6667, 0.0727], ["N", 0.8333, 0.1667, 0.0727], ["Ga", 0.0, 0.5, 0.1167], ["Ga", 0.1667, 0.8333, 0.1167], ["Ga", 0.0, 0.0, 0.1167], ["Ga", 0.1667, 0.3333, 0.1167], ["Ga", 0.3333, 0.6667, 0.1167], ["Ga", 0.3333, 0.1667, 0.1167], ["Ga", 0.5, 0.5, 0.1167], ["Ga", 0.6667, 0.8333, 0.1167], ["Ga", 0.5, 0.0, 0.1167], ["Ga", 0.6667, 0.3333, 0.1167], ["Ga", 0.8333, 0.6667, 0.1167], ["Ga", 0.8333, 0.1667, 0.1167], ["N", 0.1667, 0.6667, 0.1311], ["N", 0.3333, 1.0, 0.1311], ["N", 0.1667, 0.1667, 0.1311], ["N", 0.3333, 0.5, 0.1311], ["N", 0.5, 0.8333, 0.1311], ["N", 0.5, 0.3333, 0.1311], ["N", 0.6667, 0.6667, 0.1311], ["N", 0.8333, 1.0, 0.1311], ["N", 0.6667, 0.1667, 0.1311], ["N", 0.8333, 0.5, 0.1311], ["N", 0.0, 0.8333, 0.1311], ["N", 1.0, 0.3333, 0.1311], ["Ga", 0.1667, 0.6667, 0.1751], ["Ga", 0.3333, 1.0, 0.1751], ["Ga", 0.1667, 0.1667, 0.1751], ["Ga", 0.3333, 0.5, 0.1751], ["Ga", 0.5, 0.8333, 0.1751], ["Ga", 0.5, 0.3333, 0.1751], ["Ga", 0.6667, 0.6667, 0.1751], ["Ga", 0.8333, 1.0, 0.1751], ["Ga", 0.6667, 0.1667, 0.1751], ["Ga", 0.8333, 0.5, 0.1751], ["Ga", 0.0, 0.8333, 0.1751], ["Ga", 1.0, 0.3333, 0.1751], ["N", 0.0, 0.5, 0.1894], ["N", 0.1667, 0.8333, 0.1894], ["N", 0.0, 0.0, 0.1894], ["N", 0.1667, 0.3333, 0.1894], ["N", 0.3333, 0.6667, 0.1894], ["N", 0.3333, 0.1667, 0.1894], ["N", 0.5, 0.5, 0.1894], ["N", 0.6667, 0.8333, 0.1894], ["N", 0.5, 0.0, 0.1894], ["N", 0.6667, 0.3333, 0.1894], ["N", 0.8333, 0.6667, 0.1894], ["N", 0.8333, 0.1667, 0.1894], ["Ga", 0.0, 0.5, 0.2334], ["Ga", 0.1667, 0.8333, 0.2334], ["Ga", 0.0, 0.0, 0.2334], ["Ga", 0.1667, 0.3333, 0.2334], ["Ga", 0.3333, 0.6667, 0.2334], ["Ga", 0.3333, 0.1667, 0.2334], ["Ga", 0.5, 0.5, 0.2334], ["Ga", 0.6667, 0.8333, 0.2334], ["Ga", 0.5, 0.0, 0.2334], ["Ga", 0.6667, 0.3333, 0.2334], ["Ga", 0.8333, 0.6667, 0.2334], ["Ga", 0.8333, 0.1667, 0.2334], ["N", 0.1667, 0.6667, 0.2478], ["N", 0.3333, 1.0, 0.2478], ["N", 0.1667, 0.1667, 0.2478], ["N", 0.3333, 0.5, 0.2478], ["N", 0.5, 0.8333, 0.2478], ["N", 0.5, 0.3333, 0.2478], ["N", 0.6667, 0.6667, 0.2478], ["N", 0.8333, 1.0, 0.2478], ["N", 0.6667, 0.1667, 0.2478], ["N", 0.8333, 0.5, 0.2478], ["N", 0.0, 0.8333, 0.2478], ["N", 1.0, 0.3333, 0.2478], ["H", 0.3333, 1.0, 0.2707], ["H", 0.1667, 0.1667, 0.2707], ["H", 0.3333, 0.5, 0.2707], ["H", 0.5, 0.8333, 0.2707], ["H", 0.6667, 0.6667, 0.2707], ["H", 0.6667, 0.1667, 0.2707], ["H", 0.8333, 0.5, 0.2707], ["H", 0.0, 0.8333, 0.2707], ["H", 1.0, 0.3333, 0.2707], ["O", 0.7437, 0.3995, 0.9008], ["O", 0.8817, 0.2549, 0.9079], ["O", 0.2168, 0.304, 0.8509], ["Hf", 0.7429, 0.6026, 0.758], ["Hf", 0.4567, 0.9118, 0.8782], ["Hf", 0.162, 0.6527, 0.9341], ["O", 0.7788, 0.7808, 0.8436], ["O", 0.2308, 0.4084, 0.788], ["Hf", 0.1834, 0.061, 0.7575], ["O", 0.5505, 0.933, 0.7903], ["O", 0.0983, 0.9344, 0.8397], ["O", 0.5209, 0.126, 0.8345], ["Hf", 0.8755, 0.2592, 0.7479], ["Hf", 0.9951, 0.8302, 0.9374], ["O", 0.2994, 0.8797, 0.8473], ["O", 0.9863, 0.6095, 0.8526], ["O", 0.3179, 0.1964, 0.6724], ["Hf", 0.9282, 0.9225, 0.809], ["O", 0.9344, 0.3044, 0.7939], ["O", 0.3328, 0.1924, 0.9597], ["O", 0.116, 0.1219, 0.7945], ["O", 0.988, 0.9958, 0.9578], ["O", 0.1805, 0.8494, 0.6717], ["O", 0.4457, 0.5655, 0.8368], ["Hf", 0.7266, 0.8601, 0.8796], ["O", 0.0582, 0.2934, 0.7244], ["O", 0.6798, 0.3537, 0.958], ["Hf", 0.6772, 0.505, 0.9281], ["Hf", 0.1423, 0.1922, 0.6969], ["Hf", 0.3878, 0.4812, 0.7625], ["O", 0.7764, 0.0482, 0.7323], ["O", 0.0107, 0.0274, 0.6696], ["O", 0.0413, 0.0263, 0.7257], ["O", 0.1312, 0.5219, 0.8991], ["O", 0.1497, 0.3096, 0.958], ["O", 0.8269, 0.1609, 0.9604], ["Hf", 0.3274, 0.3265, 0.9332], ["Hf", 0.659, 0.08, 0.6997], ["Hf", 0.9293, 0.4277, 0.8824], ["O", 0.5081, 0.9057, 0.7297], ["O", 0.2531, 0.9389, 0.7358], ["O", 0.6516, 0.8109, 0.962], ["Hf", 0.2768, 0.5047, 0.8688], ["O", 0.0789, 0.4282, 0.8446], ["Hf", 0.9743, 0.1602, 0.9328], ["O", 0.4683, 0.6795, 0.7746], ["O", 0.6391, 0.9499, 0.854], ["O", 0.3479, 0.6752, 0.6736], ["O", 0.3574, 0.7053, 0.8599], ["O", 0.4998, 0.4977, 0.6737], ["O", 0.4951, 0.1312, 0.7173], ["O", 0.1427, 0.817, 0.9593], ["Y", 0.3573, 0.7366, 0.8099], ["O", 0.6739, 0.8127, 0.6721], ["O", 0.8893, 0.0029, 0.9009], ["O", 0.6487, 0.4518, 0.7253], ["Hf", 0.3158, 0.0399, 0.8221], ["O", 0.9971, 0.6692, 0.9103], ["O", 0.9786, 0.4769, 0.7341], ["O", 0.3758, 0.1421, 0.7809], ["O", 0.6643, 0.7261, 0.7291], ["O", 0.9036, 0.6771, 0.7276], ["Y", 0.8744, 0.8404, 0.698], ["O", 0.3661, 0.5108, 0.9084], ["Hf", 0.5122, 0.6855, 0.9347], ["Y", 0.7165, 0.1197, 0.8179], ["Hf", 0.1219, 0.1022, 0.8696], ["Hf", 0.6863, 0.1973, 0.9342], ["O", 0.0356, 0.8749, 0.7775], ["O", 0.2751, 0.8245, 0.9034], ["O", 0.5415, 0.0502, 0.9583], ["O", 0.5556, 0.8364, 0.9048], ["Hf", 0.552, 0.271, 0.8695], ["Y", 0.0941, 0.7176, 0.7586], ["O", 0.7924, 0.1205, 0.6682], ["O", 0.9641, 0.085, 0.8416], ["O", 0.8416, 0.6519, 0.6719], ["O", 0.3316, 0.1529, 0.8615], ["Hf", 0.0886, 0.2746, 0.816], ["O", 0.5093, 0.5024, 0.9566], ["O", 0.31, 0.2573, 0.7297], ["O", 0.02, 0.5107, 0.9597], ["O", 0.5569, 0.4855, 0.7819], ["O", 0.772, 0.2803, 0.713], ["O", 0.8592, 0.5599, 0.7863], ["O", 0.655, 0.3488, 0.6716], ["O", 0.3065, 0.8918, 0.7896], ["Hf", 0.8365, 0.4912, 0.6998], ["O", 0.2143, 0.6878, 0.7217], ["O", 0.1348, 0.6133, 0.7959], ["O", 0.6767, 0.6763, 0.9073], ["O", 0.0834, 0.9304, 0.898], ["O", 0.6266, 0.4432, 0.8454], ["Hf", 0.62, 0.5907, 0.8237], ["O", 0.9982, 0.4979, 0.6737], ["Hf", 0.3208, 0.87, 0.7002], ["Hf", 0.4724, 0.0376, 0.7619], ["Hf", 0.1179, 0.7952, 0.8731], ["O", 0.4896, 0.9791, 0.6706], ["O", 0.6776, 0.1844, 0.7704], ["Hf", 0.9529, 0.4883, 0.8152], ["O", 0.3413, 0.5263, 0.7219], ["O", 0.3384, 0.6751, 0.9571], ["O", 0.4946, 0.35, 0.9072], ["O", 0.825, 0.6632, 0.9575], ["O", 0.1619, 0.3565, 0.6714], ["O", 0.8184, 0.0075, 0.7903], ["O", 0.8079, 0.3252, 0.8459], ["Hf", 0.4883, 0.2955, 0.7008], ["Hf", 0.1412, 0.4917, 0.7045], ["O", 0.1548, 0.2134, 0.9074], ["Hf", 0.5063, 0.6571, 0.6943], ["Hf", 0.6572, 0.8724, 0.7625], ["O", 0.7459, 0.7521, 0.7865], ["O", 0.564, 0.1156, 0.896]]}, "structure_after_r2scan": {"lattice_angstrom": [[9.567, 5.524, 0.0], [-9.567, 5.524, 0.0], [0.0, 0.0, 44.509]], "sites_fractional": [["Ga", 0.0005, 0.4992, 0.6312], ["Ga", 0.1657, 0.8348, 0.6311], ["Ga", 0.0009, 0.0043, 0.6284], ["Ga", 0.1667, 0.3383, 0.6299], ["Ga", 0.3361, 0.6702, 0.6311], ["Ga", 0.3298, 0.1685, 0.6307], ["Ga", 0.5011, 0.4993, 0.631], ["Ga", 0.6703, 0.8348, 0.6304], ["Ga", 0.4991, 0.9991, 0.6293], ["Ga", 0.6649, 0.333, 0.6299], ["Ga", 0.833, 0.6623, 0.6307], ["Ga", 0.8304, 0.1631, 0.6292], ["N", 0.1674, 0.6668, 0.617], ["N", 0.3324, 0.0029, 0.6163], ["N", 0.1676, 0.1719, 0.6154], ["N", 0.3358, 0.5033, 0.6165], ["N", 0.5024, 0.8335, 0.6158], ["N", 0.4981, 0.3331, 0.6162], ["N", 0.6675, 0.665, 0.6163], ["N", 0.8328, 0.9981, 0.6146], ["N", 0.664, 0.1672, 0.6155], ["N", 0.8343, 0.4975, 0.6161], ["N", 0.9989, 0.8333, 0.6164], ["N", 0.9979, 0.3329, 0.6161], ["Ga", 0.1669, 0.6666, 0.5727], ["Ga", 0.3332, 0.0006, 0.5724], ["Ga", 0.1672, 0.1677, 0.5718], ["Ga", 0.3341, 0.5008, 0.5724], ["Ga", 0.5005, 0.8331, 0.5721], ["Ga", 0.4996, 0.3334, 0.5723], ["Ga", 0.6669, 0.6665, 0.5724], ["Ga", 0.8328, 0.9993, 0.5715], ["Ga", 0.6662, 0.1669, 0.572], ["Ga", 0.8337, 0.4997, 0.5722], ["Ga", 0.9998, 0.833, 0.5724], ["Ga", 0.9996, 0.3334, 0.5722], ["N", 0.0, 0.5, 0.5576], ["N", 0.1667, 0.8333, 0.5576], ["N", 0.0, 0.0, 0.5576], ["N", 0.1667, 0.3333, 0.5576], ["N", 0.3333, 0.6667, 0.5576], ["N", 0.3333, 0.1667, 0.5576], ["N", 0.5, 0.5, 0.5576], ["N", 0.6667, 0.8333, 0.5576], ["N", 0.5, 0.0, 0.5576], ["N", 0.6667, 0.3333, 0.5576], ["N", 0.8333, 0.6667, 0.5576], ["N", 0.8333, 0.1667, 0.5576], ["Ga", 0.0, 0.5, 0.5137], ["Ga", 0.1667, 0.8333, 0.5137], ["Ga", 0.0, 0.0, 0.5137], ["Ga", 0.1667, 0.3333, 0.5137], ["Ga", 0.3333, 0.6667, 0.5137], ["Ga", 0.3333, 0.1667, 0.5137], ["Ga", 0.5, 0.5, 0.5137], ["Ga", 0.6667, 0.8333, 0.5137], ["Ga", 0.5, 0.0, 0.5137], ["Ga", 0.6667, 0.3333, 0.5137], ["Ga", 0.8333, 0.6667, 0.5137], ["Ga", 0.8333, 0.1667, 0.5137], ["N", 0.1667, 0.6667, 0.4993], ["N", 0.3333, 1.0, 0.4993], ["N", 0.1667, 0.1667, 0.4993], ["N", 0.3333, 0.5, 0.4993], ["N", 0.5, 0.8333, 0.4993], ["N", 0.5, 0.3333, 0.4993], ["N", 0.6667, 0.6667, 0.4993], ["N", 0.8333, 1.0, 0.4993], ["N", 0.6667, 0.1667, 0.4993], ["N", 0.8333, 0.5, 0.4993], ["N", 0.0, 0.8333, 0.4993], ["N", 1.0, 0.3333, 0.4993], ["Ga", 0.1667, 0.6667, 0.4553], ["Ga", 0.3333, 1.0, 0.4553], ["Ga", 0.1667, 0.1667, 0.4553], ["Ga", 0.3333, 0.5, 0.4553], ["Ga", 0.5, 0.8333, 0.4553], ["Ga", 0.5, 0.3333, 0.4553], ["Ga", 0.6667, 0.6667, 0.4553], ["Ga", 0.8333, 1.0, 0.4553], ["Ga", 0.6667, 0.1667, 0.4553], ["Ga", 0.8333, 0.5, 0.4553], ["Ga", 0.0, 0.8333, 0.4553], ["Ga", 1.0, 0.3333, 0.4553], ["N", 0.0, 0.5, 0.4409], ["N", 0.1667, 0.8333, 0.4409], ["N", 0.0, 0.0, 0.4409], ["N", 0.1667, 0.3333, 0.4409], ["N", 0.3333, 0.6667, 0.4409], ["N", 0.3333, 0.1667, 0.4409], ["N", 0.5, 0.5, 0.4409], ["N", 0.6667, 0.8333, 0.4409], ["N", 0.5, 0.0, 0.4409], ["N", 0.6667, 0.3333, 0.4409], ["N", 0.8333, 0.6667, 0.4409], ["N", 0.8333, 0.1667, 0.4409], ["Ga", 0.0, 0.5, 0.397], ["Ga", 0.1667, 0.8333, 0.397], ["Ga", 0.0, 0.0, 0.397], ["Ga", 0.1667, 0.3333, 0.397], ["Ga", 0.3333, 0.6667, 0.397], ["Ga", 0.3333, 0.1667, 0.397], ["Ga", 0.5, 0.5, 0.397], ["Ga", 0.6667, 0.8333, 0.397], ["Ga", 0.5, 0.0, 0.397], ["Ga", 0.6667, 0.3333, 0.397], ["Ga", 0.8333, 0.6667, 0.397], ["Ga", 0.8333, 0.1667, 0.397], ["N", 0.1667, 0.6667, 0.3826], ["N", 0.3333, 1.0, 0.3826], ["N", 0.1667, 0.1667, 0.3826], ["N", 0.3333, 0.5, 0.3826], ["N", 0.5, 0.8333, 0.3826], ["N", 0.5, 0.3333, 0.3826], ["N", 0.6667, 0.6667, 0.3826], ["N", 0.8333, 1.0, 0.3826], ["N", 0.6667, 0.1667, 0.3826], ["N", 0.8333, 0.5, 0.3826], ["N", 0.0, 0.8333, 0.3826], ["N", 1.0, 0.3333, 0.3826], ["H", 0.3333, 1.0, 0.3597], ["H", 0.1667, 0.1667, 0.3597], ["H", 0.3333, 0.5, 0.3597], ["H", 0.5, 0.8333, 0.3597], ["H", 0.6667, 0.6667, 0.3597], ["H", 0.6667, 0.1667, 0.3597], ["H", 0.8333, 0.5, 0.3597], ["H", 0.0, 0.8333, 0.3597], ["H", 1.0, 0.3333, 0.3597], ["Ga", 1.0, 0.4984, 1.0], ["Ga", 0.1664, 0.8328, 0.0009], ["Ga", 0.9998, 0.001, 0.0006], ["Ga", 0.1635, 0.3299, 0.9991], ["Ga", 0.3353, 0.6689, 0.9998], ["Ga", 0.3328, 0.1656, 0.9996], ["Ga", 0.5024, 0.4985, 0.0002], ["Ga", 0.6669, 0.8327, 0.0015], ["Ga", 0.5046, 0.0039, 0.998], ["Ga", 0.6676, 0.3342, 0.0003], ["Ga", 0.8309, 0.6639, 0.9999], ["Ga", 0.8318, 0.1652, 0.002], ["N", 0.1686, 0.6672, 0.0144], ["N", 0.3347, 0.9994, 0.0134], ["N", 0.1662, 0.1657, 0.0148], ["N", 0.3337, 0.499, 0.0128], ["N", 0.4996, 0.8358, 0.0143], ["N", 0.5009, 0.3329, 0.0144], ["N", 0.6664, 0.6636, 0.0151], ["N", 0.8335, 0.9991, 0.0151], ["N", 0.6678, 0.1694, 0.0151], ["N", 0.8344, 0.5006, 0.0144], ["N", 0.998, 0.8322, 0.014], ["N", 0.0005, 0.3325, 0.0147], ["Ga", 0.1671, 0.6667, 0.0582], ["Ga", 0.3342, 0.0002, 0.0577], ["Ga", 0.1667, 0.1667, 0.0582], ["Ga", 0.3332, 0.4997, 0.0576], ["Ga", 0.4996, 0.8342, 0.058], ["Ga", 0.5002, 0.3333, 0.0582], ["Ga", 0.6667, 0.6659, 0.0585], ["Ga", 0.8335, 0.9999, 0.0587], ["Ga", 0.6664, 0.167, 0.0585], ["Ga", 0.8335, 0.5001, 0.0582], ["Ga", 0.9994, 0.8331, 0.0582], ["Ga", 0.0005, 0.3335, 0.0583], ["N", 0.0, 0.5, 0.0727], ["N", 0.1667, 0.8333, 0.0727], ["N", 0.0, 0.0, 0.0727], ["N", 0.1667, 0.3333, 0.0727], ["N", 0.3333, 0.6667, 0.0727], ["N", 0.3333, 0.1667, 0.0727], ["N", 0.5, 0.5, 0.0727], ["N", 0.6667, 0.8333, 0.0727], ["N", 0.5, 0.0, 0.0727], ["N", 0.6667, 0.3333, 0.0727], ["N", 0.8333, 0.6667, 0.0727], ["N", 0.8333, 0.1667, 0.0727], ["Ga", 0.0, 0.5, 0.1167], ["Ga", 0.1667, 0.8333, 0.1167], ["Ga", 0.0, 0.0, 0.1167], ["Ga", 0.1667, 0.3333, 0.1167], ["Ga", 0.3333, 0.6667, 0.1167], ["Ga", 0.3333, 0.1667, 0.1167], ["Ga", 0.5, 0.5, 0.1167], ["Ga", 0.6667, 0.8333, 0.1167], ["Ga", 0.5, 0.0, 0.1167], ["Ga", 0.6667, 0.3333, 0.1167], ["Ga", 0.8333, 0.6667, 0.1167], ["Ga", 0.8333, 0.1667, 0.1167], ["N", 0.1667, 0.6667, 0.1311], ["N", 0.3333, 1.0, 0.1311], ["N", 0.1667, 0.1667, 0.1311], ["N", 0.3333, 0.5, 0.1311], ["N", 0.5, 0.8333, 0.1311], ["N", 0.5, 0.3333, 0.1311], ["N", 0.6667, 0.6667, 0.1311], ["N", 0.8333, 1.0, 0.1311], ["N", 0.6667, 0.1667, 0.1311], ["N", 0.8333, 0.5, 0.1311], ["N", 0.0, 0.8333, 0.1311], ["N", 1.0, 0.3333, 0.1311], ["Ga", 0.1667, 0.6667, 0.1751], ["Ga", 0.3333, 1.0, 0.1751], ["Ga", 0.1667, 0.1667, 0.1751], ["Ga", 0.3333, 0.5, 0.1751], ["Ga", 0.5, 0.8333, 0.1751], ["Ga", 0.5, 0.3333, 0.1751], ["Ga", 0.6667, 0.6667, 0.1751], ["Ga", 0.8333, 1.0, 0.1751], ["Ga", 0.6667, 0.1667, 0.1751], ["Ga", 0.8333, 0.5, 0.1751], ["Ga", 0.0, 0.8333, 0.1751], ["Ga", 1.0, 0.3333, 0.1751], ["N", 0.0, 0.5, 0.1894], ["N", 0.1667, 0.8333, 0.1894], ["N", 0.0, 0.0, 0.1894], ["N", 0.1667, 0.3333, 0.1894], ["N", 0.3333, 0.6667, 0.1894], ["N", 0.3333, 0.1667, 0.1894], ["N", 0.5, 0.5, 0.1894], ["N", 0.6667, 0.8333, 0.1894], ["N", 0.5, 0.0, 0.1894], ["N", 0.6667, 0.3333, 0.1894], ["N", 0.8333, 0.6667, 0.1894], ["N", 0.8333, 0.1667, 0.1894], ["Ga", 0.0, 0.5, 0.2334], ["Ga", 0.1667, 0.8333, 0.2334], ["Ga", 0.0, 0.0, 0.2334], ["Ga", 0.1667, 0.3333, 0.2334], ["Ga", 0.3333, 0.6667, 0.2334], ["Ga", 0.3333, 0.1667, 0.2334], ["Ga", 0.5, 0.5, 0.2334], ["Ga", 0.6667, 0.8333, 0.2334], ["Ga", 0.5, 0.0, 0.2334], ["Ga", 0.6667, 0.3333, 0.2334], ["Ga", 0.8333, 0.6667, 0.2334], ["Ga", 0.8333, 0.1667, 0.2334], ["N", 0.1667, 0.6667, 0.2478], ["N", 0.3333, 1.0, 0.2478], ["N", 0.1667, 0.1667, 0.2478], ["N", 0.3333, 0.5, 0.2478], ["N", 0.5, 0.8333, 0.2478], ["N", 0.5, 0.3333, 0.2478], ["N", 0.6667, 0.6667, 0.2478], ["N", 0.8333, 1.0, 0.2478], ["N", 0.6667, 0.1667, 0.2478], ["N", 0.8333, 0.5, 0.2478], ["N", 0.0, 0.8333, 0.2478], ["N", 1.0, 0.3333, 0.2478], ["H", 0.3333, 1.0, 0.2707], ["H", 0.1667, 0.1667, 0.2707], ["H", 0.3333, 0.5, 0.2707], ["H", 0.5, 0.8333, 0.2707], ["H", 0.6667, 0.6667, 0.2707], ["H", 0.6667, 0.1667, 0.2707], ["H", 0.8333, 0.5, 0.2707], ["H", 0.0, 0.8333, 0.2707], ["H", 1.0, 0.3333, 0.2707], ["O", 0.7459, 0.3923, 0.9009], ["O", 0.8811, 0.2449, 0.9074], ["O", 0.2234, 0.3023, 0.8497], ["Hf", 0.7428, 0.597, 0.7578], ["Hf", 0.4567, 0.9044, 0.878], ["Hf", 0.16, 0.6499, 0.9342], ["O", 0.7814, 0.7752, 0.8434], ["O", 0.2343, 0.4108, 0.7889], ["Hf", 0.1834, 0.053, 0.7573], ["O", 0.5507, 0.9227, 0.7901], ["O", 0.104, 0.9311, 0.8387], ["O", 0.524, 0.117, 0.8342], ["Hf", 0.8751, 0.2525, 0.7482], ["Hf", 0.9924, 0.8281, 0.9363], ["O", 0.3005, 0.8731, 0.8475], ["O", 0.9859, 0.6015, 0.8528], ["O", 0.3193, 0.1945, 0.6726], ["Hf", 0.9303, 0.918, 0.8089], ["O", 0.9332, 0.2983, 0.7943], ["O", 0.333, 0.1855, 0.9595], ["O", 0.1121, 0.1191, 0.7926], ["O", 0.9902, 0.9927, 0.9583], ["O", 0.1797, 0.843, 0.6718], ["O", 0.4492, 0.5673, 0.8365], ["Hf", 0.7227, 0.8479, 0.8798], ["O", 0.0588, 0.2866, 0.7249], ["O", 0.6792, 0.3474, 0.958], ["Hf", 0.6778, 0.4977, 0.9277], ["Hf", 0.1434, 0.1875, 0.6968], ["Hf", 0.3852, 0.4699, 0.7619], ["O", 0.7771, 0.0421, 0.7322], ["O", 0.0103, 0.0253, 0.6695], ["O", 0.0456, 0.0194, 0.725], ["O", 0.1299, 0.5167, 0.8997], ["O", 0.1517, 0.3043, 0.9577], ["O", 0.8295, 0.1584, 0.9604], ["Hf", 0.3283, 0.3181, 0.9324], ["Hf", 0.6608, 0.0759, 0.6995], ["Hf", 0.9299, 0.4168, 0.8822], ["O", 0.5081, 0.8968, 0.7288], ["O", 0.256, 0.9318, 0.7357], ["O", 0.6481, 0.8035, 0.9619], ["Hf", 0.2738, 0.4974, 0.8692], ["O", 0.0698, 0.4127, 0.846], ["Hf", 0.9744, 0.1527, 0.9325], ["O", 0.4707, 0.6706, 0.7735], ["O", 0.6364, 0.9386, 0.8537], ["O", 0.35, 0.6774, 0.6736], ["O", 0.3494, 0.6943, 0.8599], ["O", 0.5015, 0.5005, 0.6735], ["O", 0.4974, 0.1262, 0.7177], ["O", 0.139, 0.8148, 0.959], ["Y", 0.3582, 0.7233, 0.8096], ["O", 0.6739, 0.813, 0.6721], ["O", 0.8768, 0.9851, 0.9036], ["O", 0.6489, 0.4462, 0.7253], ["Hf", 0.3207, 0.0314, 0.8217], ["O", 0.9963, 0.6676, 0.9103], ["O", 0.9783, 0.4701, 0.7345], ["O", 0.3753, 0.1317, 0.7806], ["O", 0.6675, 0.7216, 0.7285], ["O", 0.905, 0.671, 0.7278], ["Y", 0.8754, 0.8357, 0.6979], ["O", 0.3643, 0.5023, 0.9083], ["Hf", 0.5089, 0.6764, 0.9348], ["Y", 0.7161, 0.11, 0.8178], ["Hf", 0.1355, 0.1016, 0.8683], ["Hf", 0.6865, 0.1909, 0.9342], ["O", 0.0382, 0.8696, 0.7775], ["O", 0.2738, 0.8175, 0.9033], ["O", 0.543, 0.0442, 0.9584], ["O", 0.5495, 0.8228, 0.9043], ["Hf", 0.563, 0.267, 0.8685], ["Y", 0.0946, 0.7098, 0.7591], ["O", 0.7953, 0.1227, 0.6682], ["O", 0.9715, 0.0805, 0.8417], ["O", 0.8407, 0.6471, 0.6719], ["O", 0.3394, 0.1504, 0.8605], ["Hf", 0.0894, 0.2696, 0.8157], ["O", 0.5074, 0.4947, 0.9565], ["O", 0.3131, 0.2557, 0.7303], ["O", 0.0177, 0.5077, 0.9597], ["O", 0.5564, 0.4797, 0.7816], ["O", 0.7724, 0.2753, 0.7132], ["O", 0.8576, 0.5535, 0.7865], ["O", 0.6542, 0.3433, 0.6717], ["O", 0.3077, 0.881, 0.7895], ["Hf", 0.837, 0.4864, 0.6999], ["O", 0.2134, 0.6799, 0.7219], ["O", 0.1315, 0.6044, 0.797], ["O", 0.674, 0.6668, 0.9071], ["O", 0.0853, 0.9271, 0.897], ["O", 0.6259, 0.4404, 0.8453], ["Hf", 0.6202, 0.5868, 0.8231], ["O", 0.9982, 0.4936, 0.6737], ["Hf", 0.3207, 0.8605, 0.6998], ["Hf", 0.4716, 0.0265, 0.7615], ["Hf", 0.1181, 0.7886, 0.8726], ["O", 0.49, 0.9782, 0.6705], ["O", 0.6768, 0.1737, 0.7703], ["Hf", 0.9486, 0.4811, 0.8153], ["O", 0.3409, 0.5208, 0.7216], ["O", 0.3363, 0.67, 0.9569], ["O", 0.4969, 0.3422, 0.9068], ["O", 0.8244, 0.6599, 0.9573], ["O", 0.1623, 0.3526, 0.6715], ["O", 0.8191, 0.0016, 0.7904], ["O", 0.798, 0.3164, 0.8463], ["Hf", 0.4892, 0.2883, 0.7015], ["Hf", 0.1394, 0.4842, 0.705], ["O", 0.1535, 0.2046, 0.9067], ["Hf", 0.507, 0.6568, 0.6946], ["Hf", 0.6586, 0.8654, 0.7623], ["O", 0.7487, 0.7477, 0.7861], ["O", 0.5658, 0.1077, 0.896]]}, "definitions": "The barrier for holes is the channel's valence edge less the insulator's, and that for electrons is the insulator's conduction edge less the channel's. By our own rule, the glass's valence edge passes over one filled level for every 20 anions, which in oxides usually puts it 0.2 to 0.7 eV under the highest, and with nitrogen can put it further. Its conduction edge passes over up to as many empty levels that are spread over fewer than ten atoms.", "notes_on_the_results": {"known_limit": "Against 12 measured cases on GaN and SiC, ten of this method's conduction edges were within about 0.8 eV, as often high as low. MgO's was about 3 eV too low, and that of an oxide of Al and Ti 1.5 eV too high. So a change in the barrier for electrons between insulators was no better than predicting none. "}, "run_times": ["r²SCAN and HSE06 on the channel's crystal (4 atoms): 11 s on 16 vCPUs (Intel Xeon).", "melt, quench and vibrations of the glass with PET-MAD, 6 runs (106 atoms): 2,317 to 2,906 s each on 4 vCPUs (AMD EPYC).", "r²SCAN relaxation of the glass in the DFT code, 6 runs (106 atoms): 122 to 735 s each on 16 vCPUs (AMD EPYC, Intel Xeon).", "levels of the glass in the DFT code, once with HSE06 and twice with dielectric-dependent PBE0, 6 runs (106 atoms): 489 to 1,132 s each on 16 vCPUs (AMD EPYC, Intel Xeon).", "melt and quench of the insulator on the channel with PET-MAD, 10 runs (283 atoms): 680 to 2,618 s each on 16 vCPUs (AMD EPYC, Intel Xeon).", "r²SCAN relaxation of the stack in the DFT code, 10 runs (373 atoms): 371 to 1,405 s each on 16 vCPUs (AMD EPYC, Intel Xeon)."]}